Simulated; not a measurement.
{"formula": "TiFeNiSn", "space_group": "F-43m", "property": "plasma frequency and Fermi velocity", "method": {"name": "r²SCAN", "program": "The DFT code and BoltzTraP2 26.3.1", "known_error": "In our tests on 28 metals, its plasma frequencies missed the measured ones by 13% in the median and were mostly too high, most of all in the magnets Fe and FeSn, at 1.7 and 2.6 times the measured."}, "notes": ["BoltzTraP2 interpolated the bands from 180 irreducible k-points. The sums over the Fermi surface are at 300 K, without spin–orbit coupling, averaged over magnetic domains. The plasma frequency is Drude's, unscreened. All electrons are taken to have one mean free path λ, which isn't calculated. Correlations that make electrons heavier are left out.", "These are the figures of the magnetic order that is given, and can change much with that order.", "The remaining notes are on the crystal's structure and ground state.", "r²SCAN puts the magnetic metals Cr, Fe and Co too low in energy beside many of their compounds, so one that has been made can seem unstable, most of all where that element is among its competing phases.", "r²SCAN can give a metal moments that are too large, or that the real one lacks, and can choose the wrong order."], "caution": "The crystal's structure or ground state is in some doubt; see the notes after the results.", "values": {"plasma_frequency_eV": 3.26, "rms_fermi_velocity_1e5_m_per_s": 3.27, "resistivity_times_mean_free_path_1e-16_ohm_m2": 15.4}, "structure": {"cell": {"a": 6.104}, "sites": [["Ti", "4a", 0, 0, 0], ["Fe", "4c", 0.25, 0.25, 0.25], ["Ni", "4d", 0.75, 0.75, 0.75], ["Sn", "4b", 0.5, 0.5, 0.5]], "relaxed_in": "r²SCAN", "starting_structure": "a calculated one from the Open Quantum Materials Database"}, "ground_state": {"method": "r²SCAN", "program": "dft", "energy_above_hull_meV_per_atom": 150, "magnetic_order": "antiferromagnetic"}, "notes_on_the_results": {"notes": ["On their own k-mesh, these sums have 0.54 states per eV and atom at the Fermi level.", "The remaining notes are on the crystal's structure and ground state.", "In its magnetic order, a distortion strains the crystal by up to 0.3%, which is averaged out in the structure that is given."]}, "run_times": {"this_property": ["r²SCAN single point with band energies, 3 runs (8 atoms, 2,048 k-points, spin-polarised): from 38 s (bands at 75 k-points) to 60 s (bands at 320 k-points) on 16 vCPUs (Intel Xeon), summing to 2.3 min.", "BoltzTraP2, band interpolation and Boltzmann transport, 2 runs (8 atoms, 10 bands): 3 s (75 irreducible k-points) and 3 s (180 irreducible k-points) on 4 vCPUs (AMD EPYC).", "Together these used 37 vCPU-minutes."]}}